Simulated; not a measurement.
{"formula": "MgCr2O6", "space_group": "C2/m", "property": "Bader charges", "method": {"name": "r²SCAN+U (U = 1 eV on Cr), with Bader's analysis of the density", "program": "our DFT code", "known_error": "In our tests on over 100 crystals, our DFT code's and VASP's mean charges of an element differed by 0.01 e in the median, and by about 0.3 e at most, in perchlorates, where our DFT code's match a calculation with all the electrons."}, "notes": ["Sites are numbered by element in the order of the structure's list, and are given only where an element's atoms differ by 0.05 e or more.", "A Bader charge is not an oxidation state: in a salt it's usually smaller, and in an alloy it also counts how the atoms share the space.", "Our own script averages the atoms' charges, and gives any maximum of the density on a bond between two like atoms of a non-metal or metalloid to those atoms.", "The remaining notes are on the crystal's structure and ground state.", "r²SCAN+U can choose the wrong magnetic order, or give one to a crystal that really has none."], "caution": "The crystal's structure or ground state is in some doubt; see the notes after the results.", "structure": {"cell": {"a": 9.791, "b": 3.559, "c": 6.594, "beta": 102.49}, "sites": [["Mg", "2a", 0, 0, 0], ["Cr", "4i", 0.2406, 0, 0.6782], ["O", "4i", 0.094, 0, 0.7468], ["O", "4i", 0.2298, 0, 0.3862], ["O", "4i", 0.3803, 0, 0.8815]], "relaxed_in": "r²SCAN+U (U = 1 eV on Cr)", "starting_structure": "a calculated one from the Alexandria database"}, "values": {"mean_charges_e": {"Mg": 1.78, "Cr": 2.15, "O": -1.02}, "charges_of_unlike_sites_e": {"O1": -0.87, "O2": -1.08, "O3": -1.1}, "mean_basin_volumes_Å3": {"Mg": 5.1, "Cr": 7.1, "O": 15.3}}, "ground_state": {"method": "r²SCAN+U", "program": "our DFT code", "energy_above_hull_meV_per_atom": 122, "magnetic_order": "antiferromagnetic", "kind_of_order_is_decided_in_this_method": false}, "notes_on_the_results": {"notes": ["The remaining notes are on the crystal's structure and ground state.", "Another structure of this formula, one from Alexandria in space group Amm2, lies 38 meV per atom below the crystal.", "The magnetic order is undecided, since the lowest states are too close to rank with confidence.", "The gap depends on the order: in r²SCAN+U and on the same k-points, another state, with a net moment of 2.0 μB per formula unit, has a gap that is 0.09 eV narrower.", "In our tests on oxides of tetravalent or pentavalent Cr, so narrow a gap in r²SCAN with a U was typically a quarter of HSE06's. So it may be several times too narrow, though the only one that we could set against measurement was too wide."]}, "run_times": {"this_property": ["Our DFT code, r²SCAN+U single point with Bader charges (18 atoms, 192 k-points, spin-polarised): 23 s on 16 vCPUs (AMD EPYC)."]}}